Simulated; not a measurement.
{"formula": "TaNbFe", "space_group": "Ima2", "property": "magnetic moments under pressure", "method": {"name": "r²SCAN, from cells of slightly less and more volume with the shape and atoms relaxed, at 0 K", "program": "dft", "known_error": "In our tests of r²SCAN on three strongly magnetic metals, the net moment's fall with pressure was within 12% of the measured one in two of them, but three times too small in YFe₂, and in 29 crystals whose d ln m/d ln V was 1 or more, another meta-GGA found no magnetic order in half, and typically differed by a factor of two in the rest."}, "notes": ["The values leave out spin–orbit coupling.", "The remaining notes are on the crystal's structure and ground state.", "r²SCAN puts the magnetic metals Cr, Fe and Co too low in energy beside many of their compounds, so one that has been made can seem unstable, most of all where that element is among its competing phases.", "r²SCAN can give a metal moments that are too large, or that the real one lacks, and can choose the wrong order."], "structure": {"cell": {"a": 4.959, "b": 6.185, "c": 6.185}, "sites": [["Ta", "4b", 0.25, 0.1594, 0], ["Nb", "4b", 0.25, 0.6608, 0.1798], ["Fe", "4a", 0, 0, 0.3401]], "relaxed_in": "r²SCAN", "starting_structure": "a calculated one from the Alexandria database"}, "values": {"log_moment_slope_with_log_volume": 2.34, "hydrostatic_bulk_modulus_GPa": 192}, "ground_state": {"method": "r²SCAN", "program": "dft", "energy_above_hull_meV_per_atom": 88, "magnetic_order": "antiferromagnetic"}, "notes_on_the_results": {"notes": ["With 2% less and more volume (steps of 0.02 in ln V), and the shape and atoms relaxed, in the same magnetic order, the pressure changes by +4.01 and −3.69 GPa, which is a bulk modulus of 192 GPa. Each 1% of volume changes a by 0.27%, b by 0.36% and c by 0.37%.", "The integral of the spin density's size, which is 0.79 μB per atom, changes by −4.70% when squeezed and by +4.67% when stretched, so d ln m/d ln V is 2.34."]}, "run_times": {"this_property": ["r²SCAN relaxation in a fixed cell, 6 runs (12 atoms, 480 k-points, spin-polarised): from 71 s (2 steps) to 2.2 min (3 steps) on 16 vCPUs (Intel Xeon), summing to 8.8 min."]}}